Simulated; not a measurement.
{"formula": "Li2Ni3O6", "space_group": "P-1", "property": "refractive index and optical absorption", "method": {"name": "r²SCAN+U by independent particles, moved to HSE06's gap, without excitons, local fields, phonons or spin–orbit coupling", "program": "dft", "known_error": "We have no test on magnets, and in our tests on 54 other crystals with direct gaps over 1.2 eV, it missed the refractive index measured below the gap by 3% on average."}, "notes": ["HSE06 can hold up moments and open a false gap in a compound that is really a metal, as many with one d electron or a mixed valence are.", "The onsets share the error of HSE06's gap. In our tests on 44 magnetic insulators of 3d metals, HSE06 missed the measured gap, mostly an edge of absorption, by 0.7 eV on average, and was usually too wide.", "The remaining notes are on the crystal's structure and ground state.", "In our tests on oxides, the gap in r²SCAN with a U missed measured ones by 0.5 eV on average, and was about as often too wide as too narrow.", "r²SCAN+U can choose the wrong magnetic order, or give one to a crystal that really has none."], "caution": "Some of these results are doubtful; see the notes after them.", "values": {"refractive_index_at_long_wavelengths": 2.55, "electronic_permittivity": 6.49, "refractive_index_at_589_nm": 3.01, "refractive_index_at_589_nm_by_polarisation": {"at 32° from b": 2.65, "at 28° from a": 3.12, "at 51° from c": 3.24}, "birefringence_at_long_wavelengths": 0.488, "birefringence_at_589_nm": 0.584, "abbe_number": null, "onset_of_direct_absorption_at_1_per_μm_eV": 2.1, "onset_above_band_gap_eV": 0.22, "onset_of_direct_absorption_at_10_per_μm_eV": 2.35, "direct_absorption_at_589_nm_per_μm": 1.3, "efficiency_of_an_ideal_solar_cell_0.5_μm_thick_by_direct_absorption_percent": 17.8}, "structure": {"cell": {"a": 2.842, "b": 5.752, "c": 6.516, "alpha": 73.82, "beta": 78.35, "gamma": 87.56}, "sites": [["Li", "2i", 0.3376, 0.1972, 0.3032], ["Ni", "1a", 0, 0, 0], ["Ni", "2i", 0.3412, 0.6686, 0.3314], ["O", "2i", 0.1115, 0.082, 0.6963], ["O", "2i", 0.2064, 0.5776, 0.638], ["O", "2i", 0.4925, 0.2185, 0.9793]], "relaxed_in": "r²SCAN+U (U = 2.4 eV on Ni)", "starting_structure": "a calculated one from the Materials Project"}, "ground_state": {"method": "r²SCAN+U", "program": "dft", "energy_above_hull_meV_per_atom": 34, "magnetic_order": "antiferromagnetic"}, "notes_on_the_results": {"notes": ["Every transition is moved up by 1.24 eV, which makes the least direct gap 2.08 eV, as in HSE06. The band gap in HSE06 is 1.88 eV, and without phonons nothing is absorbed between the two.", "The transition across r²SCAN+U's least direct gap is weak: its Kane energy 2|p|²/m is 0.04 eV, as a mean over polarisations. No transition at that point up to 3.0 eV higher has a mean Kane energy of 1 eV.", "The polarisations' onsets lie close together: their spread, from where one reaches 1 per μm to where all do, is 0.05 eV.", "Up to 9 eV, the mean ε₂, smoothed by 0.1 eV, has peaks of 2.7 at 2.5 eV, 11 at 4.1 eV and 8.0 at 5.5 eV.", "Light of 589 nm lies above the direct gap, so the index there is the real part of a complex one, which we haven't tested and which can change fast with the wavelength. The mean index rises by 0.0421 from 656 to 486 nm, for an Abbe number of 47.9, which doesn't count, since the crystal absorbs at or near those wavelengths.", "Sunlight (AM1.5G) offers 17.5 mA/cm² above the band gap of 1.88 eV, of which a film 500 nm thick on a mirror, with no reflection at its front, absorbs 12.4 by direct transitions. With only the radiative loss of a perfect absorber with that gap, a film's efficiency would be 17.8%. That is as uncertain as the absorption near the edge.", "The shift exceeds the gap that it corrects, so the strength of the absorption near the edge is uncertain. Where that absorption is strong, the index is uncertain too, even at long wavelengths. In a magnet one shift for all transitions is crude, and those within an ion's own shell, which colour many such crystals, are missing."]}, "run_times": {"this_property": ["HSE06 single point with band energies (22 atoms, 36 k-points, bands at 10 k-points, spin-polarised): 74 s on 16 vCPUs (Intel Xeon).", "r²SCAN+U single point with independent-particle optics (22 atoms, 245 k-points, 177 bands, k·p interpolation between the k-points, spin-polarised): 3.0 min on 16 vCPUs (Intel Xeon).", "r²SCAN+U single point with independent-particle optics (22 atoms, 245 k-points, 1 k-point for the optics, 57 empty bands, spin-polarised): 70 s on 16 vCPUs (AMD EPYC).", "Together these used 86 vCPU-minutes."]}}